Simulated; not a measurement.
{"step": "CH2N* → CH2* + N*", "face": "Ni₂Al₃(10-11)", "about": "Part of a network of reactions for the thermal atomic layer deposition of Ni2Al3 on itself. The slab was cut from the crystal at rev-vdW-DF2's lattice (a = 4.023, c = 4.895 Å), and is 8.5 Å thick, with its lowest 56% of atoms held and Al outermost. In rev-vdW-DF2 it had the lowest surface energy of 27 endings of 9 low-index faces that aren't polar, each in its smallest cell, at chemical potentials midway between those of the film's equilibria with its two neighbouring solids. In rev-vdW-DF2's tests of this slab with Cl, CO and an adatom, a finer k-mesh than the energies' moved an energy of adsorption by up to 0.01 eV (0.9%), a wider cell (where the site was the same) by 0.01 eV (0.9%), and more held layers by 0.04 eV (2.9%), where the percentages are of those energies' mean size.", "method": "Plane-wave PAW DFT in our DFT code. rev-vdW-DF2 made the structures and vibrations, from starts that learned potentials proposed, and r²SCAN+rVV10, optB88-vdW and RPBE are single points on those structures. optB88-vdW is close kin to rev-vdW-DF2, so their agreement shows little, and RPBE has no dispersion, so it binds large fragments too weakly. A star marks what is adsorbed. Each fragment is alone in its cell on a clean face, where a film that grows is crowded and rough. Energies are electronic, with no zero-point energy unless they say so. The slab is Al60Ni30, with its lowest 50 atoms held, in a cell of 1.21 nm² by 25 Å, with a dipole correction. Its k-mesh is 2×2 shifted for structures and 3×3 for energies, which are extrapolated from a Gaussian smearing of 0.2 eV. Each energy had a search for lower electronic states. rev-vdW-DF2's also tested for a magnet, and the other methods have spin only where it found one. Wavenumbers are with the slab held still, so by the reduced mass the stretch of a bond to one of its atoms is too low, by up to about half where that atom is much the lighter. Reactants and products are each at their lowest found, and apart, from runs that aren't among those timed here. Atoms count as bonded within 1.22 times the sum of their covalent radii plus 0.1 Å, and hollows of different stacking aren't told apart.", "search": "The learned potential PET-MAD began 18 scans and 40 guesses with the bonds half made, and refined the lowest, which it also tried at 24 other places. Another learned potential climbed from 32 copies of the lowest tops. DFT tried 2 of the lowest paths, and a lower one may exist. Moves between sites and conformers are taken to be faster than the step. One calculator jumped between all these structures, which is the likely cause of any warning on its trajectory's energy.", "known_errors": ["Against 15 barriers of small molecules on Ru, Rh, Ir and NiAl, derived from measurements (three are those of functionals that match molecular beams, one of them RPBE), the mean absolute error was 0.41 eV (46% of the mean size) in rev-vdW-DF2, 0.50 (55%) in r²SCAN+rVV10, 0.35 (39%) in optB88-vdW and 0.16 (18%) in RPBE. On average rev-vdW-DF2 put the 7 from the gas 0.56 eV (77%) too low, the 5 splittings on the surface 0.29 eV (31%) too low and the 3 recombinations 0.28 eV (22%) too high. In rev-vdW-DF2, 29 differences between them of over 0.2 eV (0.87 on average) were 58% off, and 86% had the right sign. So rev-vdW-DF2 missed our pass mark (0.2 eV and 25%, with differences under 50% off and 85% right in sign). RPBE met it. Trends between faces are barely tested. No measured case had a halogen, a precursor or a large ligand, or was on Mo or a silicide.", "A random 162 steps were searched again on PET-MAD alone, about three times as hard and from another seed. In rev-vdW-DF2 its top was over 0.1 eV lower (about 14% of a typical barrier) in 24, and that much higher in 11. Only 10 of the lower ones were converged saddles that lead to the products, and those were at most 0.5 eV lower.", "As a test of the program alone, VASP made r²SCAN+rVV10 single points on the same structures for 1099 steps of smaller fragments without spin. Its barriers differed from our DFT code's by a mean 0.004 eV (0.6% of their mean size), and by at most 0.03."], "outcome": "The top is a saddle that was converged on DFT's forces, with a negative curvature along its mode. DFT relaxations from its two sides gave the structures before and after it. Those could stop at 0.05 eV/Å, so either may be a shelf and no true minimum.", "top_above_the_reactants_eV": {"rev-vdW-DF2": 1.09, "r²SCAN+rVV10": 0.97, "optB88-vdW": 1.0, "RPBE": 1.05, "range": "0.12 eV, 12% of their mean size (0.12 eV without RPBE)"}, "reaction_energy_eV": {"rev-vdW-DF2": -1.19, "r²SCAN+rVV10": -1.33, "optB88-vdW": -1.28, "RPBE": -1.25, "range": "0.14 eV, 11% of their mean size (0.14 eV without RPBE)", "signs": "agree"}, "rates": {"about": "By transition-state theory, at kT/h over the highest in free energy of the top and the two sides, with no tunnelling, diffusion or count of equivalent paths. Where two fragments meet, a constant is per site, and is to be multiplied by both coverages. The adsorbate's atoms vibrate harmonically on a rigid slab, with imaginary modes and those under 50 cm⁻¹ raised to that, which understates the entropy of what is loosely bound.", "°C": [200, 300, 400], "forward": {"rev-vdW-DF2_zero_point_change_to_the_top_eV": -0.11, "rev-vdW-DF2_prefactor_over_the_top_at_300_°C_per_s": "2.6e+13", "log10_rate_constant_per_s": {"rev-vdW-DF2": [2.9, 4.8, 6.2], "r²SCAN+rVV10": [4.2, 5.9, 7.1], "optB88-vdW": [3.9, 5.6, 6.9], "RPBE": [3.3, 5.1, 6.5], "range": [1.3, 1.1, 0.9], "range_without_RPBE": [1.3, 1.1, 0.9]}}, "backward": {"rev-vdW-DF2_zero_point_change_to_the_top_eV": -0.05, "rev-vdW-DF2_prefactor_over_the_top_at_300_°C_per_s": "2.0e+13", "log10_rate_constant_per_s": {"rev-vdW-DF2": [-10.5, -6.3, -3.3], "r²SCAN+rVV10": [-10.7, -6.5, -3.5], "optB88-vdW": [-10.4, -6.2, -3.3], "RPBE": [-10.7, -6.5, -3.5], "range": [0.3, 0.3, 0.2], "range_without_RPBE": [0.3, 0.3, 0.2]}}}, "in_rev-vdW-DF2": {"apart": {"CH2N*": "C to 1 Al; N to 4 Al", "CH2*": "C to 2 Al", "N*": "N to 4 Al"}, "along_the_path": {"before": {"eV_against_the_top_on_the_structures_mesh": -1.14, "parting_C1–N4_Å": 1.52, "bonded": "C to 1 Al; N to 4 Al"}, "top": {"eV_against_the_top_on_the_structures_mesh": 0.0, "parting_C1–N4_Å": 2.39, "bonded": "C to 1 Al; N to 4 Al"}, "after": {"eV_against_the_top_on_the_structures_mesh": -2.13, "parting_C1–N4_Å": 3.43, "bonded": "C to 2 Al; N to 4 Al"}}, "at_the_top": {"bonds_to_the_slab_Å": {"C1–Al(s)": [1.94], "N4–Al(s)": [1.93, 1.94, 1.94, 2.12]}, "own_bonds_Å": {"C1–H2": 1.1, "C1–H3": 1.1}, "bader_charge_e": -2.91, "bader_charges_e": {"C1": -0.68, "H2": 0.01, "H3": 0.01, "N4": -2.25}, "work_function_eV": {"clean": 3.87, "with_it": 3.95}, "moment_of_the_cell_μB": 0.54, "largest_move_of_a_slab_atom_Å": 0.39, "wavenumbers_cm-1": "248i 95 311 364 407 515 528 559 746 1330 2974 3059", "structure_Å": "C1 0.00 0.00 2.16; H2 -0.88 0.30 2.76; H3 0.68 -0.64 2.75; N4 -0.95 -1.57 0.64; Al(s) 0.12 0.22 0.24; Al(s) -2.45 -0.57 -0.08; Al(s) 0.64 -2.42 -0.08; Al(s) -1.89 -3.14 0.01"}}, "notes": ["The top's structure and vibrations were found without spin. Its single point has spin, which lowers it by 0.03 eV in rev-vdW-DF2."], "doubts": ["Some of these results are doubtful; see the notes after them."], "notes_on_the_results": {"doubts": ["The top has a force of 0.38 eV/Å in the run that gave its energy."]}, "run_times": ["a search for a fragment's poses with the learned potential PET-MAD (94 atoms): 193 s on 16 vCPUs (AMD EPYC).", "a search for a step's saddles with the learned potential PET-MAD (94 atoms): 1,426 s on 16 vCPUs (Intel Xeon).", "rev-vdW-DF2 search for a saddle and its ends in our DFT code, with the learned potential PET-MAD choosing the steps (94 atoms): 552 s on 16 vCPUs (AMD EPYC).", "rev-vdW-DF2 relaxation of a slab in our DFT code (90 atoms): 31 s on 16 vCPUs (AMD EPYC).", "rev-vdW-DF2 single point on a slab in our DFT code, with a search for lower electronic states, 3 runs (90 to 94 atoms): 43 to 650 s each on 16 vCPUs (Intel Xeon).", "r²SCAN+rVV10 single point on a slab in our DFT code, with a search for lower electronic states, 2 runs (90 to 94 atoms): 135 to 671 s each on 16 vCPUs (AMD EPYC).", "optB88-vdW single point on a slab in our DFT code, with a search for lower electronic states, 2 runs (90 to 94 atoms): 32 to 218 s each on 16 vCPUs (AMD EPYC).", "RPBE single point on a slab in our DFT code, with a search for lower electronic states, 2 runs (90 to 94 atoms): 42 to 260 s each on 16 vCPUs (AMD EPYC, Intel Xeon).", "searches for saddles and their ends with a learned potential, and not DFT (94 atoms): 27 s on one shared H100.", "rev-vdW-DF2 force constants of an adsorbate by finite differences in our DFT code (94 atoms): 363 s on 16 vCPUs (AMD EPYC)."]}